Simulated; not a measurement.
{"formula": "MnF3", "space_group": "P-1", "property": "band gap and magnetic moments under pressure", "method": {"name": "r²SCAN+U (U = 1.7 eV on Mn), from cells of slightly less and more volume with the shape and atoms relaxed, at 0 K", "program": "dft", "known_error": "In our tests of r²SCAN on nine mostly stiff crystals without moments, the gap's dE/d ln V was on average 1.0 eV from the measured one and its dE/dP 7 meV per GPa, though a soft crystal's error per GPa can be many times that, and those tests say nothing of a magnet's slopes."}, "notes": ["The remaining notes are on the crystal's structure and ground state.", "In our tests on five chlorides and bromides, the gap in r²SCAN with a U was up to 1.5 eV too narrow. We have tested no fluoride, whose gap may be several eV too narrow.", "r²SCAN+U can choose the wrong magnetic order, or give one to a crystal that really has none.", "With a U, an order of the d orbitals can distort a crystal far more than it really does."], "caution": "The crystal's structure or ground state is in some doubt; see the notes after the results.", "structure": {"cell": {"a": 5.145, "b": 5.341, "c": 7.57, "alpha": 89.69, "beta": 87.96, "gamma": 89.31}, "sites": [["Mn", "1a", 0, 0, 0], ["Mn", "1b", 0, 0, 0.5], ["Mn", "1e", 0.5, 0.5, 0], ["Mn", "1h", 0.5, 0.5, 0.5], ["F", "2i", 0.0953, 0.0168, 0.2665], ["F", "2i", 0.1845, 0.2884, 0.9551], ["F", "2i", 0.2059, 0.3135, 0.5476], ["F", "2i", 0.3017, 0.807, 0.9495], ["F", "2i", 0.309, 0.7956, 0.5465], ["F", "2i", 0.4047, 0.5213, 0.2332]], "relaxed_in": "r²SCAN+U (U = 1.7 eV on Mn)", "starting_structure": "a calculated one from the Materials Project"}, "values": {"gap_slope_with_pressure_meV_per_GPa": null, "gap_slope_with_log_volume_eV": null, "least_direct_gap_slope_with_log_volume_eV": null, "log_moment_slope_with_log_volume": null, "hydrostatic_bulk_modulus_GPa": null}, "ground_state": {"method": "r²SCAN+U", "program": "dft", "energy_above_hull_meV_per_atom": 0, "band_gap_eV": 0.61, "magnetic_order": "ferromagnetic"}, "notes_on_the_results": {"notes": ["Under pressure the cell has a strain that costs next to nothing, so no slope is given.", "The remaining notes are on the crystal's structure and ground state.", "The crystal's relaxation moved far from the starting structure.", "The crystal's relaxation began in space group P2_1/m with 16 atoms in the primitive cell, and didn't keep that symmetry.", "The gap depends on the magnetic order: on the k-points of the final runs in r²SCAN+U, an order with opposed spins at +13.8 meV per Mn has a gap about 1.0 eV wider than the given order's."]}, "run_times": {"this_property": ["r²SCAN+U relaxation in a fixed cell, 7 runs (16 atoms, 192 k-points, spin-polarised): from 52 s (1 step) to 2.3 min (7 steps) on 16 vCPUs (Intel Xeon), summing to 11 min."]}}